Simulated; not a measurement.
{"formula": "In3Al5O12", "space_group": "Ia-3d", "property": "band gap", "method": {"name": "HSE06, without phonons or spin–orbit coupling, but for the values that name the coupling", "program": "dft", "known_error": "In our tests on crystals other than halides to which it gave 4 to 6 eV, HSE06 missed 14 measured band gaps by 0.4 eV on average, nearly always too narrow, and 28 edges of absorption by as much, either way."}, "notes": ["HSE06's band edges were sought on its k-mesh, at points where the ground state's bands lie at or near their edges, and where its own levels pointed to a narrower gap. So a place that symmetry doesn't fix is usually taken from those bands, and is only rough.", "Coordinates of k are in the reciprocal axes of the conventional cell."], "structure": {"cell": {"a": 11.834}, "sites": [["In", "24c", 0.125, 0, 0.25], ["Al", "16a", 0, 0, 0], ["Al", "24d", 0.375, 0, 0.25], ["O", "96h", 0.0287, 0.0521, 0.6499]], "relaxed_in": "r²SCAN", "starting_structure": "a calculated one from the Alexandria database"}, "values": {"band_gap_eV": 4.22, "gap_type": "indirect", "valence_top_at": "near k = (0.66, 0.27, 0.27)", "conduction_bottom_at": "Γ", "least_direct_gap_eV": 4.29, "least_direct_gap_at": "Γ", "band_gap_with_spin_orbit_eV": 4.23}, "ground_state": {"method": "r²SCAN", "program": "dft", "energy_above_hull_meV_per_atom": 48, "band_gap_eV": 3.26, "magnetic_order": "none"}, "notes_on_the_results": {"notes": ["The gap with spin–orbit coupling is HSE06's, plus the 0.01 eV that the coupling adds to the gap in r²SCAN on this structure."]}, "run_times": {"this_property": ["HSE06 single point with band energies (80 atoms, 2×2×2 k-mesh, bands at 2 k-points): 28 s on 32 vCPUs (AMD EPYC).", "r²SCAN+SOC single point with band energies (80 atoms, 3×3×3 k-mesh, with a search for the band edges over many further k-points): 45 s on 16 vCPUs (AMD EPYC).", "Together these used 27 vCPU-minutes.", "Of these, the runs added for a study of the band edges with spin–orbit coupling (methods run: r²SCAN+SOC) used 12 vCPU-minutes.", "A calculation may also rest on runs that weren't added for it."]}}